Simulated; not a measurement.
{"formula": "KVTeO5", "space_group": "P2_1/c", "property": "Bader charges", "method": {"name": "r²SCAN, with Bader's analysis of the density", "program": "our DFT code", "known_error": "In our tests on over 100 crystals, our DFT code's and VASP's mean charges of an element differed by 0.01 e in the median, and by about 0.3 e at most, in perchlorates, where our DFT code's match a calculation with all the electrons."}, "notes": ["Sites are numbered by element in the order of the structure's list, and are given only where an element's atoms differ by 0.05 e or more.", "A Bader charge is not an oxidation state: in a salt it's usually smaller, and in an alloy it also counts how the atoms share the space.", "Our own script averages the atoms' charges, and gives any maximum of the density on a bond between two like atoms of a non-metal or metalloid to those atoms.", "The values leave out spin–orbit coupling.", "The remaining notes are on the crystal's structure and ground state.", "In a chromate or an alkali metal's vanadate, the gap in r²SCAN can be too wide, as four were by 15 to 23% in our tests."], "structure": {"cell": {"a": 6.38, "b": 11.626, "c": 6.906, "beta": 105.91}, "sites": [["K", "4e", 0.1795, 0.1894, 0.164], ["V", "4e", 0.3417, 0.6211, 0.5957], ["Te", "4e", 0.2372, 0.5556, 0.0999], ["O", "4e", 0.1175, 0.0893, 0.5089], ["O", "4e", 0.1647, 0.6986, 0.6746], ["O", "4e", 0.19, 0.5485, 0.3635], ["O", "4e", 0.4634, 0.5159, 0.7819], ["O", "4e", 0.475, 0.2049, 0.9534]], "relaxed_in": "r²SCAN", "starting_structure": "a measured one from the Crystallography Open Database"}, "values": {"mean_charges_e": {"K": 0.88, "V": 2.23, "Te": 2.45, "O": -1.11}, "charges_of_unlike_sites_e": {"O1": -1.21, "O2": -0.99, "O3": -1.19, "O4": -1.19, "O5": -0.96}, "mean_basin_volumes_Å3": {"K": 18.4, "V": 7.7, "Te": 16.7, "O": 16.1}}, "ground_state": {"method": "r²SCAN", "program": "our DFT code", "energy_above_hull_meV_per_atom": 0, "magnetic_order": "none"}, "run_times": {"this_property": ["Our DFT code, r²SCAN single point with Bader charges (32 atoms, 90 k-points): 24 s on 16 vCPUs (AMD EPYC)."]}}